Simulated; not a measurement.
{"case": "Se in place of Si at the interface of TiSi(001) on Si(111)", "method": "The results below are calculated by density functional theory, and not measured. Each follows the name of its functional. The learned potential PET-MAD relaxed 237 starting structures. From its lowest, undistorted sites and displacements of the best, r²SCAN in our DFT code (PAW, 500 eV, Gaussian smearing of 0.1 eV) relaxed 12 to 0.02 eV/Å on a shifted 3×3 k-mesh, and gave the listed sites' values on 6×6. The slab has a dipole correction. Its two ends are held, at the distance that PET-MAD's relaxation or else the clean cell gave, unless r²SCAN's stress across it was over 0.3 GPa and so reset that. HSE06, also in our DFT code, ran on the whole cell at r²SCAN's structures. Its value is its difference from r²SCAN on 4×4, added to r²SCAN's. Taking that on 3×3 instead moves the energies and shifts that are given by up to 0.02 eV. For 4 of HSE06's sites our DFT code warned that a state with a gap or unpaired electrons might lie lower, which wasn't pursued. Band edges are the bulk crystal's in the same functional, placed in the cell by the potential at its atoms. For the lower density, only each region's lowest site, and any undistorted rival of a distorted one, were relaxed again by r²SCAN in a wider cell, with spin where they had it and values on 3×3. The meshes leave a change of under about 0.03 eV between the densities unresolved. A site has spin only where a moment is given. Nothing has spin–orbit coupling.", "check_against_measurements": "This method failed its check against measurements: r²SCAN missed 14 segregation and partition energies at silicides and germanides by 0.46 eV (root mean square), against 0.28 eV for guessing zero, though nearly all of those rest on one study each and about half weren't at equilibrium. Its shifts at the lowest site missed 22 measured changes in the effective barrier, mostly at unknown densities of dopant, by 0.26 eV, against 0.29 eV for guessing no change, and had the right sign for only 11 of the 15 that were 0.1 eV or more. No measurement tested the segregation energy from the semiconductor's interior, which site is lowest, the barriers themselves, or any value in HSE06 or at the lower density.", "numerical_checks": "In 24 cases at contacts, r²SCAN single points in VASP came within 0.08 eV of our DFT code's for one segregation energy each and any shift, and a finer k-mesh moved those by up to 0.04 eV. A longer search found no lower site for that energy but for a form of Se in Si that only a dense sheet can take. A slab thinner by a fifth moved four dopants' energies at one contact by up to 0.07 eV from the semiconductor's interior and 0.13 eV from the metal's.", "limits": "This is one ordered interface at 0 K, with one dopant atom in each cell. It has no steps, dislocations, vacancies, clusters or second phases, which can dominate a real sample, and nothing tests whether so much of the dopant would dissolve.", "interface": "Calculated figures here are r²SCAN's, unless another method is named. TiSi (FeB type, space group Pnma, with a = 6.51, b = 3.63 and c = 4.99 Å before straining) is laid with its (001) face on Si(111), and its [0 1 0] direction along the semiconductor's [1 0 −1]. The semiconductor has r²SCAN's own lattice, and the contact is strained to fit it, by +6.0% along that direction and +2.5% across it. That leaves it under a mean tension of 7.7 GPa, which a relaxed film lacks. That stress lowers a dopant's energy inside the contact by about 0.24 eV for each 5 Å³ that it adds, and does the opposite for one that shrinks the crystal. This orientation was picked because it fits a small cell, and needn't be the one in which a real film grows. The Si ends in a plane of 4 Si. The next plane has 2 Ti and 2 Si, and the one over it 2 Ti and 2 Si. The bonds from the semiconductor to the contact, up to 1.2 times the sum of the covalent radii, are 10 Si–Ti of 2.65 to 2.97 Å and 2 Si–Si of 2.34 Å. The slab has 29 Å of the semiconductor under 16 Å of the contact. The contact's far face is held on the strained crystal's sites, and is bare. Hydrogen closes every bond of the semiconductor's far face. The learned potential PET-MAD searched over where each crystal ends and how the two lie, with single atoms of Ti and Si added or removed, and r²SCAN relaxed 4 of its lowest structures. The lowest of those was taken. Short anneals with that potential then found no lower arrangement of the same atoms. The search may have missed a lower structure, and kept only abrupt ones, so any mixing or further reaction of the two crystals is left out. The structure wasn't compared with a measured one.", "definitions": "The segregation energy is that of the cell with Se on the lowest site found at the interface, less that with it on the lowest found in one side's interior, both in place of Si. It is negative where the dopant prefers the interface, which reaches from about 4.4 Å under the boundary to 3.8 Å over it. The boundary is the height at which Si, below, meets TiSi. The energies in sites count from that lowest site at the interface. Every cell is neutral and has one dopant, so in an interior too the dopants form a sheet. Its carriers can pass to the other side, 1 to 2 nm away, so that reference isn't a bulk crystal's at a set Fermi level. The shift is the doped cell's barrier for electrons less the clean cell's, from the electrostatic potential at the deep atoms of each side, so that it includes any band bending in the first 1 to 2 nm. The barrier for holes changes by as much the other way. A barrier lies between the Fermi level and a band edge of bulk Si, and is negative where the Fermi level is in that band. Se was also tried in place of Ti or as an interstitial, with DFT only where the potential put that near the lowest. Sites that replace different atoms are compared at the chemical potentials that the crystals Si and TiSi set.", "warnings": ["In r²SCAN the fit leaves TiSi under a mean tension of 7.7 GPa, which can move a misfitting dopant's energy there by tenths of an eV from a relaxed film's.", "Some of these results are doubtful; see the notes after them."], "dopant_density_in_1e14_per_cm2": 1.95, "segregation_energy_eV": {"from the interior of Si": {"r2SCAN": -1.91, "HSE06": -1.8}, "from the interior of TiSi": {"r2SCAN": -1.16, "HSE06": -1.04}}, "electron_barrier_shift_eV": {"r2SCAN": -0.13, "HSE06": -0.16}, "lowest_site_at_the_interface": {"relaxed_in": "r2SCAN", "place": "the first atomic layer of TiSi", "sort": "in place of Si", "height_over_the_boundary_A": 1.1, "neighbours": "5 Ti at 2.47 to 2.71 Å and 1 Si at 2.53 Å", "replaces_atom": 90}, "partition_energy_eV": {"inside TiSi less inside Si": {"r2SCAN": -0.75, "HSE06": -0.76}}, "barriers_eV": {"r2SCAN": {"clean": {"for electrons": 0.24, "for holes": 0.53}, "doped": {"for electrons": 0.11, "for holes": 0.66}}, "HSE06": {"clean": {"for electrons": 0.35, "for holes": 0.8}, "doped": {"for electrons": 0.19, "for holes": 0.96}}}, "at_a_lower_density_in_r2SCAN": {"dopant_density_in_1e14_per_cm2": 0.49, "segregation_energy_eV": {"from the interior of Si": -2.08, "from the interior of TiSi": -1.09}, "electron_barrier_shift_eV": -0.04, "neighbours_at_the_interface": "5 Ti at 2.47 to 2.71 Å and 1 Si at 2.52 Å"}, "sites": [{"relaxed_in": "r2SCAN", "place": "the interior of Si", "sort": "in place of Si", "height_over_the_boundary_A": -14.4, "neighbours": "4 Si at 2.43 to 2.65 Å", "replaces_atom": 36, "counts_as_the_interface": false, "energy_eV": {"r2SCAN": 1.91, "HSE06": 1.8}, "raises_the_upper_ends_levels_against_the_lowers_by_eV": {"r2SCAN": 0.33}}, {"relaxed_in": "r2SCAN", "place": "the third atomic layer of Si", "sort": "in place of Si", "height_over_the_boundary_A": -4.2, "neighbours": "3 Si at 2.45 to 2.48 Å", "replaces_atom": 74, "largest_move_of_another_atom_A": 0.8, "counts_as_the_interface": true, "energy_eV": {"r2SCAN": 1.46, "HSE06": 1.43}, "electron_barrier_shift_eV": {"r2SCAN": -0.26, "HSE06": -0.35}}, {"relaxed_in": "r2SCAN", "place": "the first atomic layer of Si", "sort": "in place of Si", "height_over_the_boundary_A": -1.0, "neighbours": "1 Si at 2.31 Å and 2 Ti at 2.71 Å", "replaces_atom": 72, "an_atom_beside_it_bonds_to_one_beside_its_copy_in_the_next_cell": true, "largest_move_of_another_atom_A": 0.7, "counts_as_the_interface": true, "energy_eV": {"r2SCAN": 0.47}, "electron_barrier_shift_eV": {"r2SCAN": null}}, {"relaxed_in": "r2SCAN", "place": "the first atomic layer of TiSi", "sort": "in place of Si", "height_over_the_boundary_A": 1.1, "neighbours": "5 Ti at 2.47 to 2.71 Å and 1 Si at 2.53 Å", "replaces_atom": 90, "counts_as_the_interface": true, "energy_eV": {"r2SCAN": 0.0, "HSE06": 0.0}, "electron_barrier_shift_eV": {"r2SCAN": -0.13, "HSE06": -0.16}}, {"relaxed_in": "r2SCAN", "place": "the second atomic layer of TiSi", "sort": "in place of Si", "height_over_the_boundary_A": 1.8, "neighbours": "6 Ti at 2.66 to 2.74 Å and 2 Si at 2.67 Å", "replaces_atom": 91, "counts_as_the_interface": true, "energy_eV": {"r2SCAN": 0.89}, "electron_barrier_shift_eV": {"r2SCAN": -0.06}}, {"relaxed_in": "r2SCAN", "place": "the interior of TiSi", "sort": "in place of Si", "height_over_the_boundary_A": 9.1, "neighbours": "7 Ti at 2.53 to 2.82 Å and 2 Si at 2.68 to 2.69 Å", "replaces_atom": 110, "counts_as_the_interface": false, "energy_eV": {"r2SCAN": 1.16, "HSE06": 1.04}}], "change_in_an_electrons_potential_energy": {"about": "In r²SCAN, with the dopant on that lowest site: the median over the other atoms in slices of 4 Å, against the deep atoms of Si.", "height_over_the_boundary_A": [-30, -27, -22, -18, -14, -10, -5, -1, 2, 6, 10, 14, 17], "eV": [0.0, 0.0, 0.0, 0.0, 0.0, 0.0, 0.0, 0.01, 0.06, 0.11, 0.12, 0.13, 0.13]}, "why_null": ["For a shift in sites: a site's form may exist only in a dense sheet, and no wider cell bore it out."], "structures": {"about": "Cartesian positions in Å, both relaxed in r²SCAN. The doped one has the lowest site at the interface, and began from PET-MAD's relaxed structure. Atoms count from 1.", "cell": [[7.6993, 0.0, 0.0], [-3.8496, 6.6678, 0.0], [0.0, 0.0, 61.125]], "boundary_z": 38.04, "held_atoms": [1, 2, 8, 9, 15, 16, 22, 23, 29, 30, 31, 32, 119, 120, 121, 122, 137, 138, 139, 140], "clean": ["Si -1.911 3.332 7.995", "Si 0.014 4.444 8.755", "Si 0.013 4.444 11.110", "Si 1.937 5.555 11.896", "Si 1.936 5.555 14.253", "Si -3.839 6.666 15.039", "Si -3.840 6.666 17.397", "Si -3.835 6.666 7.995", "Si 1.939 1.110 8.755", "Si 1.938 1.110 11.110", "Si 3.862 2.221 11.897", "Si 3.861 2.221 14.253", "Si -1.914 3.333 15.040", "Si -1.915 3.333 17.397", "Si 1.939 3.333 7.995", "Si 3.864 4.444 8.755", "Si 3.862 4.443 11.110", "Si -1.913 5.555 11.896", "Si -1.914 5.555 14.253", "Si 0.011 6.666 15.040", "Si 0.010 6.666 17.397", "Si 0.014 6.666 7.995", "Si 5.788 1.110 8.754", "Si 5.787 1.110 11.109", "Si 0.012 2.221 11.896", "Si 0.011 2.221 14.253", "Si 1.935 3.333 15.039", "Si 1.934 3.333 17.397", "H -1.911 3.333 6.500", "H -3.835 6.666 6.500", "H 1.939 3.333 6.500", "H 0.014 6.666 6.500", "Si 1.934 1.110 18.183", "Si 1.933 1.110 20.540", "Si 3.857 2.221 21.327", "Si 3.856 2.220 23.685", "Si -1.919 3.334 24.468", "Si -1.919 3.334 26.824", "Si 0.005 4.440 27.617", "Si 0.004 4.436 29.976", "Si 1.928 5.563 30.738", "Si 0.009 4.444 18.184", "Si 0.008 4.444 20.542", "Si 1.932 5.556 21.327", "Si 1.931 5.556 23.684", "Si -3.844 6.666 24.474", "Si -3.844 6.665 26.832", "Si 1.929 1.114 27.612", "Si 1.929 1.118 29.968", "Si 3.854 2.213 30.777", "Si 5.783 1.110 18.183", "Si 5.782 1.110 20.540", "Si 0.007 2.221 21.327", "Si 0.006 2.220 23.685", "Si 1.931 3.334 24.468", "Si 1.930 3.334 26.824", "Si 3.854 4.440 27.617", "Si 3.854 4.436 29.976", "Si -1.921 5.563 30.738", "Si 3.859 4.444 18.184", "Si 3.858 4.444 20.541", "Si -1.917 5.556 21.327", "Si -1.918 5.556 23.684", "Si 0.006 6.666 24.474", "Si 0.005 6.665 26.832", "Si 5.779 1.114 27.612", "Si 5.779 1.118 29.968", "Si 0.004 2.213 30.777", "Si 1.928 5.552 33.089", "Si 3.853 6.650 33.889", "Si 3.854 6.508 36.248", "Si 1.929 1.112 36.905", "Si 3.853 2.230 33.144", "Si -1.921 3.356 33.908", "Si -1.919 3.413 36.254", "Si 0.005 4.318 37.330", "Si -1.921 5.552 33.089", "Si 0.003 6.650 33.889", "Si 0.005 6.508 36.248", "Si 5.778 1.112 36.905", "Si 0.004 2.230 33.144", "Si 1.928 3.356 33.908", "Si 1.931 3.412 36.254", "Si 3.854 4.318 37.329", "Ti 3.850 0.191 38.874", "Ti 1.938 0.978 41.368", "Ti 1.942 4.368 42.406", "Ti 3.853 3.527 39.925", "Si 0.012 5.848 41.343", "Si 1.928 2.022 39.066", "Si 1.931 5.351 39.881", "Si 3.861 2.545 42.335", "Ti 3.857 0.167 43.737", "Si 1.935 2.013 43.801", "Ti 0.000 0.191 38.874", "Ti 5.788 0.978 41.368", "Ti -1.908 4.368 42.406", "Ti 0.004 3.527 39.925", "Si 3.862 5.848 41.343", "Si 5.778 2.022 39.066", "Si -1.918 5.351 39.881", "Si 0.011 2.545 42.335", "Ti 0.007 0.167 43.737", "Si 5.784 2.013 43.801", "Ti 1.942 1.039 46.177", "Ti 1.941 4.378 47.307", "Ti 3.857 3.505 44.856", "Si 0.013 5.871 46.235", "Si 1.935 5.334 44.803", "Si 3.862 2.540 47.241", "Ti 3.855 0.166 48.613", "Ti 1.939 1.039 51.080", "Ti 1.932 4.351 52.161", "Ti 3.854 3.508 49.744", "Si 0.008 5.880 51.119", "Si 1.933 2.002 48.684", "Si 1.932 5.345 49.681", "Si 3.856 2.541 52.131", "Ti 3.848 0.161 53.492", "Ti 3.848 3.495 54.625", "Si 1.923 2.001 53.554", "Si 1.923 5.335 54.562", "Ti 5.791 1.040 46.176", "Ti -1.909 4.378 47.307", "Ti 0.008 3.505 44.856", "Si 3.863 5.871 46.235", "Si -1.915 5.334 44.803", "Si 0.012 2.540 47.241", "Ti 0.005 0.166 48.613", "Ti 5.789 1.039 51.080", "Ti -1.917 4.351 52.161", "Ti 0.005 3.508 49.744", "Si 3.858 5.880 51.119", "Si 5.782 2.002 48.684", "Si -1.917 5.345 49.681", "Si 0.007 2.541 52.131", "Ti -0.002 0.161 53.492", "Ti -0.002 3.495 54.625", "Si 5.773 2.001 53.554", "Si -1.926 5.335 54.562"], "doped": ["Si -1.911 3.332 7.979", "Si 0.014 4.444 8.739", "Si 0.013 4.442 11.093", "Si 1.937 5.554 11.879", "Si 1.936 5.553 14.235", "Si -3.839 6.664 15.020", "Si -3.840 6.662 17.377", "Si -3.835 6.666 7.979", "Si 1.939 1.110 8.739", "Si 1.938 1.109 11.093", "Si 3.862 2.220 11.879", "Si 3.861 2.219 14.235", "Si -1.914 3.330 15.020", "Si -1.915 3.329 17.377", "Si 1.939 3.333 7.979", "Si 3.864 4.444 8.739", "Si 3.863 4.442 11.093", "Si -1.912 5.554 11.879", "Si -1.913 5.553 14.235", "Si 0.011 6.664 15.020", "Si 0.010 6.662 17.377", "Si 0.014 6.666 7.979", "Si 5.788 1.110 8.739", "Si 5.787 1.109 11.093", "Si 0.012 2.220 11.879", "Si 0.011 2.219 14.235", "Si 1.936 3.330 15.020", "Si 1.935 3.329 17.377", "H -1.911 3.333 6.484", "H -3.835 6.666 6.484", "H 1.939 3.333 6.484", "H 0.014 6.666 6.484", "Si 1.934 1.106 18.162", "Si 1.933 1.105 20.518", "Si 3.857 2.215 21.304", "Si 3.856 2.213 23.661", "Si -1.919 3.326 24.443", "Si -1.920 3.324 26.799", "Si 0.004 4.432 27.589", "Si 0.003 4.426 29.947", "Si 1.928 5.548 30.709", "Si 0.009 4.440 18.162", "Si 0.008 4.438 20.519", "Si 1.932 5.550 21.304", "Si 1.931 5.549 23.660", "Si -3.844 6.659 24.449", "Si -3.845 6.657 26.807", "Si 1.929 1.105 27.586", "Si 1.929 1.106 29.941", "Si 3.852 2.204 30.747", "Si 5.784 1.106 18.162", "Si 5.783 1.105 20.518", "Si 0.008 2.215 21.304", "Si 0.007 2.213 23.661", "Si 1.931 3.327 24.444", "Si 1.930 3.325 26.799", "Si 3.855 4.432 27.589", "Si 3.855 4.426 29.948", "Si -1.921 5.553 30.713", "Si 3.859 4.440 18.163", "Si 3.858 4.438 20.520", "Si -1.917 5.550 21.304", "Si -1.918 5.549 23.661", "Si 0.006 6.659 24.449", "Si 0.005 6.657 26.807", "Si 5.779 1.104 27.588", "Si 5.778 1.105 29.944", "Si 0.004 2.204 30.747", "Si 1.928 5.539 33.060", "Si 3.850 6.642 33.857", "Si 3.836 6.491 36.214", "Si 1.930 1.055 36.796", "Si 3.853 2.220 33.112", "Si -1.923 3.344 33.875", "Si -1.923 3.386 36.217", "Si -0.015 4.315 37.284", "Si -1.922 5.544 33.065", "Si 0.005 6.642 33.858", "Si 0.026 6.491 36.215", "Si 5.779 1.096 36.906", "Si 0.002 2.220 33.112", "Si 1.927 3.340 33.882", "Si 1.926 3.388 36.226", "Si 3.867 4.316 37.282", "Ti 3.847 0.131 38.860", "Ti 1.940 0.965 41.366", "Ti 1.936 4.392 42.418", "Ti 3.861 3.558 39.907", "Si 0.002 5.857 41.342", "Se 1.927 2.019 39.131", "Si 1.929 5.382 39.915", "Si 3.861 2.548 42.330", "Ti 3.855 0.168 43.736", "Si 1.930 2.010 43.801", "Ti 0.005 0.130 38.858", "Ti 5.787 0.980 41.361", "Ti -1.911 4.375 42.414", "Ti -0.003 3.556 39.907", "Si 3.868 5.856 41.344", "Si 5.779 2.013 39.066", "Si -1.923 5.318 39.885", "Si 0.007 2.545 42.331", "Ti -0.004 0.168 43.737", "Si 5.778 2.016 43.798", "Ti 1.937 1.045 46.176", "Ti 1.936 4.379 47.308", "Ti 3.847 3.504 44.853", "Si 0.007 5.871 46.237", "Si 1.929 5.340 44.807", "Si 3.858 2.541 47.242", "Ti 3.850 0.167 48.613", "Ti 1.937 1.039 51.081", "Ti 1.930 4.350 52.161", "Ti 3.850 3.508 49.745", "Si 0.005 5.879 51.119", "Si 1.928 2.003 48.684", "Si 1.929 5.348 49.681", "Si 3.855 2.541 52.132", "Ti 3.848 0.161 53.492", "Ti 3.848 3.495 54.625", "Si 1.923 2.001 53.555", "Si 1.923 5.335 54.562", "Ti 5.787 1.046 46.173", "Ti -1.913 4.379 47.308", "Ti 0.005 3.504 44.853", "Si 3.859 5.871 46.237", "Si -1.921 5.339 44.802", "Si 0.008 2.541 47.241", "Ti 0.002 0.167 48.613", "Ti 5.786 1.040 51.080", "Ti -1.920 4.350 52.162", "Ti 0.000 3.508 49.745", "Si 3.855 5.880 51.120", "Si 5.778 2.002 48.683", "Si -1.921 5.347 49.681", "Si 0.006 2.542 52.132", "Ti -0.002 0.161 53.492", "Ti -0.002 3.495 54.625", "Si 5.773 2.001 53.555", "Si -1.926 5.335 54.562"]}, "notes_on_the_results": {"warnings": ["On some of the other sites r²SCAN's Fermi level reaches a band edge, which limits their shifts.", "A form of the main sites' sort that r²SCAN puts up to 0.3 eV lower was set aside, in which an atom beside Se bonds to one beside its copy in the next cell. Where such forms were tried in a wider cell of bulk-like Si, they didn't survive.", "In r²SCAN the segregation energy from Si changes by −0.17 eV at the lower density, so the main value isn't a lone dopant's."]}, "run_times": ["r²SCAN relaxation in our DFT code, 16 runs (140 atoms): 146 to 494 s each on 16 vCPUs (AMD EPYC).", "search of the dopant's sites with the learned potential PET-MAD (140 atoms): 425 s on 16 vCPUs (Intel Xeon).", "r²SCAN single point in our DFT code, 19 runs (140 atoms): 70 to 736 s each on 16 vCPUs (AMD EPYC, Intel Xeon).", "HSE06 single point in our DFT code, 10 runs (140 atoms): 194 to 445 s each on 32 vCPUs (AMD EPYC).", "r²SCAN relaxation in our DFT code, 4 runs (560 atoms): 638 to 942 s each on 60 vCPUs (AMD EPYC, Intel Xeon).", "r²SCAN single point in our DFT code, 4 runs (560 atoms): 340 to 1,475 s each on 60 vCPUs (AMD EPYC, Intel Xeon).", "r²SCAN band edges of a bulk crystal in our DFT code, 2 runs (2 atoms): 5 s each on 16 vCPUs (AMD EPYC).", "HSE06 band edges of a bulk crystal in our DFT code (2 atoms): 7 s on 16 vCPUs (AMD EPYC)."]}